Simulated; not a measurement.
{"formula": "PbBi2Fe2TiO9", "space_group": "Cmm2", "property": "refractive index and optical absorption", "method": {"name": "r²SCAN+U by independent particles, moved to HSE06's gap, without excitons, local fields, phonons or spin–orbit coupling", "program": "dft", "known_error": "We have no test on magnets, and in our tests on 54 other crystals with direct gaps over 1.2 eV, it missed the refractive index measured below the gap by 3% on average."}, "notes": ["In a magnet one shift for all transitions is crude, and those within an ion's own shell, which colour many such crystals, are missing. If p, d or f levels of Pb and Bi form a band edge, spin–orbit coupling mixes them, which can brighten a weak or forbidden transition, though not one that parity forbids, and can shrink the spread between polarisations.", "Spin–orbit coupling, which is left out, narrows the band gap by an estimated 0.30 eV, and may move the onsets by as much.", "The onsets share the error of HSE06's gap. In our tests on 44 magnetic insulators of 3d metals, HSE06 missed the measured gap, mostly an edge of absorption, by 0.7 eV on average, and was usually too wide.", "Coordinates of k are in the reciprocal axes of the conventional cell.", "The remaining notes are on the crystal's structure and ground state.", "In our tests on oxides, the gap in r²SCAN with a U missed measured ones by 0.5 eV on average, and was about as often too wide as too narrow.", "With spin–orbit coupling a gap in r²SCAN+U is usually too narrow, so it needn't be nearer the real one than the gap without.", "r²SCAN+U can choose the wrong magnetic order, or give one to a crystal that really has none."], "structure": {"cell": {"a": 5.34, "b": 15.962, "c": 4.717}, "sites": [["Pb", "2a", 0, 0, 0], ["Bi", "4e", 0, 0.3265, 0.0266], ["Fe", "4e", 0, 0.1648, 0.4568], ["Ti", "2b", 0, 0.5, 0.4454], ["O", "2b", 0, 0.5, 0.8147], ["O", "4c", 0.25, 0.25, 0.3117], ["O", "4e", 0, 0.1806, 0.8424], ["O", "8f", 0.2439, 0.4157, 0.3226]], "relaxed_in": "r²SCAN+U (U = 2.5 eV on Fe and 1.4 eV on Ti)", "starting_structure": "a calculated one from the Alexandria database"}, "values": {"refractive_index_at_long_wavelengths": 2.35, "electronic_permittivity": 5.52, "refractive_index_at_589_nm": 2.45, "refractive_index_at_589_nm_by_polarisation": {"along a": 2.45, "along b": 2.47, "along c": 2.44}, "birefringence_at_long_wavelengths": 0.022, "birefringence_at_589_nm": 0.025, "abbe_number": 17, "onset_of_direct_absorption_at_1_per_μm_eV": 3.59, "onset_above_band_gap_eV": 0.57, "onset_of_direct_absorption_at_10_per_μm_eV": 3.9, "direct_absorption_at_589_nm_per_μm": 0, "efficiency_of_an_ideal_solar_cell_0.5_μm_thick_by_direct_absorption_percent": 0.8}, "ground_state": {"method": "r²SCAN+U", "program": "dft", "energy_above_hull_meV_per_atom": 17, "magnetic_order": "antiferromagnetic"}, "notes_on_the_results": {"notes": ["Every transition is moved up by 0.80 eV, which makes the least direct gap 3.53 eV, as in HSE06. The band gap in HSE06 is 3.01 eV, and without phonons nothing is absorbed between the two.", "The transition across r²SCAN+U's least direct gap, at the zone-boundary point k = (0.5, 0.5, 0), is weak: its Kane energy 2|p|²/m is 0.44 eV, as a mean over polarisations (0.63 along a, 0.60 along b and 0.07 along c). That is summed over the 2 transitions within about 0.03 eV of the lowest. The first transition at that point whose mean Kane energy is 1 eV or more lies 0.96 eV higher.", "Some polarisation reaches 1 per μm at 3.56 eV, and at 3.72 eV all of them do, a spread of 0.16 eV. By axis, it is first reached at 3.56 eV along a, 3.56 eV along b and 3.72 eV along c.", "Up to 11 eV, the mean ε₂, smoothed by 0.1 eV, has peaks of 7.8 at 6.1 eV and 8.3 at 7.4 eV.", "Sunlight (AM1.5G) offers 1.8 mA/cm² above the band gap of 3.01 eV, of which a film 500 nm thick on a mirror, with no reflection at its front, absorbs 0.3 by direct transitions. With only the radiative loss of a perfect absorber with that gap, a film's efficiency would be 0.8%. With so indirect a gap a real film also absorbs with a phonon's help, as silicon does, and could be far more efficient."]}, "run_times": {"this_property": ["HSE06 single point with band energies (15 atoms, 36 k-points, bands at 6 k-points, spin-polarised): 69 s on 16 vCPUs (Intel Xeon).", "r²SCAN+U single point with independent-particle optics (15 atoms, 192 k-points, 131 bands, k·p interpolation between the k-points, spin-polarised): 2.8 min on 16 vCPUs (Intel Xeon).", "r²SCAN+U single point with independent-particle optics (15 atoms, 192 k-points, 1 k-point for the optics, 39 empty bands, spin-polarised): 80 s on 16 vCPUs (Intel Xeon).", "Together these used 85 vCPU-minutes."]}}